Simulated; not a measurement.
{"formula": "Rb7H5Se", "space_group": "Cmcm", "property": "spin–orbit splittings at the band edges", "method": {"name": "r²SCAN with spin–orbit coupling", "program": "dft", "known_error": "In our tests on 11 semiconductors with no atom heavier than tellurium, r²SCAN's split-off energies were typically 5% under the measured ones (in Carrier and Wei, arXiv:cond-mat/0403409), while its gaps are usually too narrow, and its spin splittings have had only one test against measurement (Sakano et al., arXiv:1205.3005)."}, "notes": ["The bands, and so the gap, were made self-consistent with spin–orbit coupling, with no atom moved.", "The crystal has an inversion, which with time reversal keeps every level twofold, so no band's spins are split.", "Coordinates of k are in the reciprocal axes of the conventional cell.", "The remaining notes are on the crystal's structure and ground state.", "The gap in r²SCAN+rVV10 is typically 20 to 30% too narrow, by our tests."], "values": {"r²SCAN_gap_without_the_coupling_eV": 2.56, "r²SCAN_gap_with_the_coupling_eV": 2.55, "valence_top_at": "zone-boundary point k = (0, 1, 0)", "conduction_bottom_at": "Γ", "valence_spin_splitting_meV": 0, "valence_spin_splitting_coefficient_α_eV_Å": 0, "conduction_spin_splitting_meV": 0, "conduction_spin_splitting_coefficient_α_eV_Å": 0}, "structure": {"cell": {"a": 4.474, "b": 13.671, "c": 24.968}, "sites": [["Rb", "4c", 0, 0.4738, 0.25], ["Rb", "8f", 0, 0.0959, 0.611], ["Rb", "8f", 0, 0.182, 0.1708], ["Rb", "8f", 0, 0.3664, 0.5337], ["H", "4a", 0, 0, 0], ["H", "8f", 0, 0.2732, 0.0701], ["H", "8f", 0, 0.4587, 0.6401], ["Se", "4c", 0, 0.7982, 0.25]], "relaxed_in": "r²SCAN+rVV10", "starting_structure": "a calculated one from the Alexandria database"}, "ground_state": {"method": "r²SCAN+rVV10", "program": "dft", "energy_above_hull_meV_per_atom": 26, "magnetic_order": "none"}, "notes_on_the_results": {"notes": ["Without the coupling, neither edge is a threefold level that lies clear of the other bands, so no split-off energy is given."]}, "run_times": {"this_property": ["r²SCAN single point (26 atoms, 15 k-points): 12 s on 4 vCPUs (Intel Xeon).", "r²SCAN single point (26 atoms, 48 k-points): 10 s on 16 vCPUs (Intel Xeon).", "r²SCAN single point with band energies, 2 runs (26 atoms, 15 k-points): 12 s (bands at 23 k-points) and 18 s (bands at 43 k-points) on 16 vCPUs (Intel Xeon).", "r²SCAN single point with band energies (26 atoms, 15 k-points, bands at 7 k-points): 27 s on 4 vCPUs (Intel Xeon).", "r²SCAN+SOC single point with band energies (26 atoms, 15 k-points, with a search for the band edges over many further k-points): 69 s on 16 vCPUs (Intel Xeon).", "Together these used 32 vCPU-minutes."]}}